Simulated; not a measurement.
{"formula": "AgCuAl2S4", "space_group": "I-42m", "property": "point defect", "of": {"defect": "interstitial S"}, "method": {"name": "HSE06 supercell at one k-point, with the atoms held where r²SCAN left them after a search in PBEsol, and corrected for its size", "program": "VASP 6.6.1, with our DFT code for the band gap and the permittivities, and pydefect 0.10.1 for the correction"}, "notes": ["Charges from +2 to −2 were calculated, in a supercell of 48 atoms whose images lie 10.1 Å apart. There, at one mean-value k-point, away from Γ, VASP relaxed 17 defect structures with PBEsol, and then, with r²SCAN, the best at each charge that the defect held. A relaxation stops, often at its first step in the second functional, once it is predicted to gain under 4 meV more in the first or 8 meV in the second, and that gain is counted. One that runs out of steps may have up to 50 meV left. The size correction (after Kumagai and Oba) uses a static permittivity of 7.4 to 7.9 by axis.", "Each charge's spin was chosen at a k-point that splits degenerate levels, and in PBEsol unless another came close there, so a higher one may be the true one. Only its likeliest places were calculated, so a lower one may have been missed. Only the nearest neighbours are listed, so longer bonds may be left out.", "The remaining notes are on the crystal's structure and ground state.", "r²SCAN puts Cu's and Ag's filled d levels too high, so such a compound's gap is typically 0.6 to 1.1 eV too narrow, and can close."], "caution": "Some of these results are doubtful; see the notes after them.", "values": {"host_band_gap_eV": 2.58, "stable_charges": [1, 0, -2], "transition_levels": [{"charges": "+1/0", "above_valence_band_eV": 0.31, "below_conduction_band_eV": 2.26}, {"charges": "0/-2", "above_valence_band_eV": 1.99, "below_conduction_band_eV": 0.59}]}, "structure": {"cell": {"a": 5.307, "c": 11.192}, "sites": [["Ag", "2a", 0, 0, 0], ["Cu", "2b", 0, 0, 0.5], ["Al", "4d", 0, 0.5, 0.25], ["S", "8i", 0.2329, 0.2329, 0.3651]], "relaxed_in": "r²SCAN", "starting_structure": "a calculated one from the Alexandria database"}, "ground_state": {"method": "r²SCAN", "program": "our DFT code", "energy_above_hull_meV_per_atom": 39, "magnetic_order": "none"}, "notes_on_the_results": {"notes": ["VASP then ran HSE06 on five of the defect's structures and on the perfect cell, with the atoms held. Those are the states that were stable in r²SCAN or might become so, and the hybrid hasn't tested any other charge. The valence-band top is the perfect cell's highest level, moved by r²SCAN's step from its k-point to the true top, and the gap of 2.6 eV is HSE06's by our DFT code.", "As the Fermi level rises through the gap, the defect's charge goes from +1 to 0, then −2. (+1/0) lies 0.31 eV above the valence-band top and 2.26 eV below the conduction-band bottom. (0/−2) lies 1.99 eV above the valence-band top and 0.59 eV below the conduction-band bottom. It takes more than one electron at once (negative U), and there the charge −1 lies 0.14 eV higher.", "Counting from the valence-band top, the study from r²SCAN's energies, in the same gap, has (+1/0) at 0.57 eV; (0/−1) at 1.89 eV; (−1/−2) at 2.03 eV.", "At a charge of −2, it has 2 Al at 2.29 Å, 1 Cu at 2.33 Å and 1 Ag at 2.57 Å, and one Ag atom has moved 0.7 Å away from it. At a charge of 0, it has 1 S at 2.06 Å, 1 Al at 2.20 Å and 1 Cu at 2.51 Å, and one S atom has moved 1.2 Å away from it. At a charge of +1, with one unpaired electron and 44% of the atoms' spin on one Cu, it has 1 S at 2.04 Å, 1 Al at 2.25 Å and 1 Cu at 2.35 Å, and one S atom has moved 1.1 Å away from it.", "HSE06 often makes so wide a gap too narrow, by a few tenths of an eV or, in the widest, by over 2 eV, so levels may lie further from one edge or both than is given, and one just inside the true gap may be missed."], "on_the_method": {"known_error": "This sort of defect wasn't checked systematically, but donors' levels deeper than 0.1 eV were 0.3 eV from measured ones on average, and anion vacancies' 0.5 eV."}}, "run_times": {"this_property": ["Our DFT code, r²SCAN single point (8 atoms, 75 k-points): 5 s on 4 vCPUs (Intel Xeon 6975P-C).", "Our DFT code, HSE06 single point with band energies (8 atoms, 75 k-points, bands at 2 k-points): 33 s on 16 vCPUs (AMD EPYC).", "Our DFT code, r²SCAN single point with band energies (8 atoms, 147 k-points, bands at 4 k-points): 4 s on 4 vCPUs (Intel Xeon 6975P-C).", "Our DFT code, r²SCAN DFPT Γ-point phonons, permittivity and Born charges with their ground state (8 atoms, 5×5×5 k-mesh, further k-points of its own for the field's response): 32 s on 16 vCPUs (AMD EPYC).", "pydefect, finite-size charge corrections, 25 runs: 2 to 3 s each on 4 vCPUs, summing to 62 s.", "Its runs, timed or not, include those on the perfect crystal, and the semilocal search for the defect's structures."]}}